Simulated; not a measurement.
{"formula": "Ba2MnO4", "space_group": "I4/mmm", "property": "infrared spectrum", "method": {"name": "r²SCAN+U (U = 1.7 eV on Mn), from the harmonic vibrations at Γ and the Born charges, with those charges from Berry phases, and with the electronic permittivity in HSE06", "program": "dft", "known_error": "In our tests of r²SCAN on 200 measured infrared and Raman lines of 41 crystals, half of the frequencies were within 1.6% and nine in ten within 7%, soft ones worst, but no intensity was compared with a measurement; none of those tests was on a magnet."}, "notes": ["In our tests HSE06's electronic permittivity was 5% below the measured one in MnO, and 7 to 25% below PBEsol+U's in four oxides.", "By symmetry, the optical modes are 2A1g + 2Eg, seen in Raman spectra alone; 3A2u + 4Eu, seen in infrared spectra alone; and B2u, seen in neither.", "Only a few kinds of bond are examined in naming a mode's motion, so it may also stretch others.", "The magnetic order has less symmetry than the atoms, and the modes are averaged over its domains, so any splitting that it causes is left out.", "The lines are at their harmonic, transverse frequencies. Stability away from Γ wasn't calculated. Intensities are areas, averaged over directions and for a mole of the formula as it's written. A relative one has the largest as 100, and is null where symmetry forbids the line. Brackets give the direction of the field that is absorbed. Only the main shares of the kinetic energy are given.", "The remaining notes are on the crystal's structure and ground state.", "In our tests on oxides, the gap in r²SCAN with a U missed measured ones by 0.5 eV on average, and was about as often too wide as too narrow.", "r²SCAN+U can choose the wrong magnetic order, or give one to a crystal that really has none."], "caution": "Some of these results are doubtful; see the notes after them.", "structure": {"cell": {"a": 3.93, "c": 13.259}, "sites": [["Ba", "4e", 0, 0, 0.356], ["Mn", "2a", 0, 0, 0], ["O", "4c", 0, 0.5, 0], ["O", "4e", 0, 0, 0.1451]], "relaxed_in": "r²SCAN+U (U = 1.7 eV on Mn)", "starting_structure": "a calculated one from the Materials Project"}, "values": {"infrared_active_lines": 7, "strongest_line_cm-1": 54, "its_intensity_km_per_mol": 6783, "total_intensity_km_per_mol": 10454, "highest_polar_longitudinal_frequency_cm-1": 615, "lines": [{"frequency_cm-1": 54, "symmetry": "Eu (⊥ c)", "relative_intensity": 100, "raman_active": false, "kinetic_energy": "Mn 56%, O 43%", "motion": "stretches Mn–O"}, {"frequency_cm-1": 104, "symmetry": "Eg", "relative_intensity": null, "raman_active": true, "kinetic_energy": "Ba 99%"}, {"frequency_cm-1": 158, "symmetry": "A1g", "relative_intensity": null, "raman_active": true, "kinetic_energy": "Ba 99%"}, {"frequency_cm-1": 179, "symmetry": "Eu (⊥ c)", "relative_intensity": 24, "raman_active": false, "kinetic_energy": "O 49%, Ba 29%, Mn 21%"}, {"frequency_cm-1": 186, "symmetry": "A2u (∥ c)", "relative_intensity": 6, "raman_active": false, "kinetic_energy": "O 37%, Mn 33%, Ba 30%"}, {"frequency_cm-1": 298, "symmetry": "Eg", "relative_intensity": null, "raman_active": true, "kinetic_energy": "O 99%"}, {"frequency_cm-1": 302, "symmetry": "Eu (⊥ c)", "relative_intensity": 1, "raman_active": false, "kinetic_energy": "O 98%"}, {"frequency_cm-1": 310, "symmetry": "B2u", "relative_intensity": null, "raman_active": false, "kinetic_energy": "O 100%"}, {"frequency_cm-1": 412, "symmetry": "A2u (∥ c)", "relative_intensity": 14, "raman_active": false, "kinetic_energy": "O 86%", "motion": "stretches Mn–O"}, {"frequency_cm-1": 418, "symmetry": "A2u (∥ c)", "relative_intensity": 8, "raman_active": false, "kinetic_energy": "O 61%, Mn 39%"}, {"frequency_cm-1": 433, "symmetry": "Eu (⊥ c)", "relative_intensity": 0, "raman_active": false, "kinetic_energy": "O 93%"}, {"frequency_cm-1": 488, "symmetry": "A1g", "relative_intensity": null, "raman_active": true, "kinetic_energy": "O 99%", "motion": "stretches Mn–O"}]}, "ground_state": {"method": "r²SCAN+U", "program": "dft", "energy_above_hull_meV_per_atom": 27, "magnetic_order": "antiferromagnetic"}, "notes_on_the_results": {"notes": ["The Born charges, as means over directions and each element's atoms, are 2.75 for Ba, 5.94 for Mn and −2.86 for O. A line's dipole needn't follow from the mean Born charges, since their principal values run from 3.61 to 7.11 for Mn and from −6.39 to −1.21 for O.", "The polar mode at 54 cm⁻¹ is so soft that a small error in the forces would move it far.", "The remaining notes are on the crystal's structure and ground state.", "Learned potentials relaxed some other structures of this formula and put them higher, and DFT didn't calculate them, so one may still be lower."]}, "run_times": {"this_property": ["r²SCAN+U finite-difference Γ-point phonons with their ground state, 2 runs (14 atoms, spin-polarised): 1.8 min (120 k-points) and 4.7 min (480 k-points) on 16 vCPUs (AMD EPYC).", "r²SCAN+U single point with Berry-phase polarisation, 7 runs (14 atoms, 7×7×7 k-mesh, spin-polarised): 31 s to 3.1 min each on 4 vCPUs (Intel Xeon), summing to 8.2 min.", "r²SCAN+U single point with Berry-phase polarisation (14 atoms, 7×7×7 k-mesh, spin-polarised): 5 s on one H100 GPU.", "r²SCAN+U single point with Berry-phase polarisation, 3 runs (14 atoms, 7×7×7 k-mesh, spin-polarised): 15 to 30 s each on 16 vCPUs (AMD EPYC), summing to 71 s.", "HSE06 single point (14 atoms, 36 k-points, spin-polarised): 14 s on 16 vCPUs (Intel Xeon 6975P-C).", "HSE06 DFPT permittivity and Born charges with their ground state (14 atoms, 36 k-points, further k-points of its own for the field's response, spin-polarised): 10 min on 32 vCPUs (AMD EPYC).", "Together these used 8.2 vCPU-hours and 5 s of an H100."]}}